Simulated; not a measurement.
{"formula": "Cs2NaNbBr6", "space_group": "Fm-3m", "property": "relaxed structure and formation energy", "method": {"name": "r²SCAN+rVV10", "program": "dft"}, "notes": ["A learned potential took the relaxation's first steps, and DFT finished it. No distortion of lower symmetry was looked for, except any that an order of spins or orbitals brings, so the crystal may be unstable against one.", "The hull is built from a list of measured and predicted phases of these elements, in the same method. Most of those were relaxed by a learned potential and then loosely by DFT, which in a few left the potential's cell as it was.", "In our tests the cohesive energies of 22 transition metals missed by 0.4 eV per atom on average, and a compound carries its elements' errors in proportion.", "The formation energy is relative to bcc Cs, bcc Na, bcc Nb and solid Br₂.", "Our list of phases has no other structure of this formula, so none was compared.", "Its gap is called direct or indirect in the zone of the magnetic cell, which is twice as large as the crystal's primitive cell and folds its bands.", "Without a U, the gap in r²SCAN+rVV10 of a compound with moments on an open d shell can be several times too narrow.", "r²SCAN+rVV10 can choose the wrong magnetic order, or give one to a crystal that really has none."], "caution": "Some of these results are doubtful; see the notes after them.", "values": {"formation_energy_eV_per_atom": -1.633, "energy_above_hull_meV_per_atom": 26, "cohesive_energy_eV_per_atom": 3.47, "band_gap_eV": 0.51, "gap_is_direct": false, "least_direct_gap_eV": 0.62, "density_g_per_cm3": 4.33, "volume_Å3_per_atom": 32.99, "magnetic_order": "antiferromagnetic", "kind_of_order_is_decided_in_this_method": false, "net_moment_μB_per_formula_unit": 0.0, "dimensions_of_bonding": 3, "is_polar": false, "nearest_neighbours_Å": {"Nb–Br": 2.64, "Na–Br": 2.85, "Cs–Br": 3.88}, "neighbours": {"Cs": "12 Br at 3.88 Å [CsBr₁₂ cuboctahedron]", "Na": "6 Br at 2.85 Å [NaBr₆ octahedron]", "Nb": "6 Br at 2.64 Å [NbBr₆ octahedron]", "Br": "1 Nb at 2.64 Å, 1 Na at 2.85 Å and 4 Cs at 3.88 Å"}, "lowest_mixture_of_other_formulas": [{"formula": "Cs3Nb2Br9", "space_group": "P6_3/mmc", "share_of_atoms": 0.7, "formation_energy_eV_per_atom": -1.562, "structure_is_by_analogy": true}, {"formula": "NaBr", "space_group": "Fm-3m", "share_of_atoms": 0.2, "formation_energy_eV_per_atom": -1.8, "structure_is_from": "the Materials Project"}, {"formula": "CsBr", "space_group": "Pm-3m", "share_of_atoms": 0.1, "formation_energy_eV_per_atom": -2.06, "structure_is_from": "the Materials Project"}], "energy_above_that_mixture_meV_per_atom": 26}, "structure": {"cell": {"a": 10.968}, "sites": [["Cs", "8c", 0.25, 0.25, 0.25], ["Na", "4a", 0, 0, 0], ["Nb", "4b", 0.5, 0.5, 0.5], ["Br", "24e", 0.2595, 0, 0]], "relaxed_in": "r²SCAN+rVV10", "before_relaxation": {"source": "a calculated one from the Alexandria database", "space_group": "Fm-3m", "cell": {"a": 11.234}, "sites": [["Cs", "8c", 0.25, 0.25, 0.25], ["Na", "4a", 0, 0, 0], ["Nb", "4b", 0.5, 0.5, 0.5], ["Br", "24e", 0.2629, 0, 0]]}}, "notes_on_the_results": {"notes": ["Through its 6 Br, Na shares corners with 6 Nb. Through its 6 Br, Nb shares corners with 6 Na. That count leaves out Cs.", "The magnetic order is undecided, since the lowest states are too close to rank with confidence.", "A distortion to a lower symmetry strains the crystal by up to 0.2%, which is averaged out in the structure that is given."], "on_the_method": {"known_error": "On compounds with a large volume per atom in our tests, it missed measured formation enthalpies by 0.06 eV per atom and volumes by 1.7% on average. Its competing phases and elements may have used any of our builds. Put on one zero, their energies agreed within 0.13 meV per atom in nine of ten, but about one magnetic run in fifty ended in another state."}}, "run_times": {"relaxation_and_ground_state": ["The learned potential PET-MAD, first guess at the structure, which DFT may not use (10 atoms): 12 s on 4 vCPUs (Intel Xeon).", "r²SCAN+rVV10 single point, 10 runs (10 atoms): from 7 s (5×5×5 k-mesh, light settings) to 18 s (4×4×4 k-mesh, spin-polarised, light settings) on 4 vCPUs (Intel Xeon), summing to 2.2 min.", "r²SCAN+rVV10 single point, 10 runs (spin-polarised): from 8 s (10 atoms, 7×7×7 k-mesh) to 95 s (40 atoms, 64 k-points) on 16 vCPUs (Intel Xeon), summing to 5.1 min.", "r²SCAN+rVV10 relaxation, 4 runs (spin-polarised): from 10 s (10 atoms, 4×4×4 k-mesh, 6 steps) to 54 s (40 atoms, 16 k-points, 4 steps) on 16 vCPUs (Intel Xeon), summing to 96 s.", "r²SCAN+rVV10 single point, 2 runs (10 atoms, 4×4×4 k-mesh, spin-polarised, light settings): 28 to 37 s each on 4 vCPUs (Intel Xeon).", "r²SCAN+rVV10 single point with band energies, 2 runs (20 atoms, 75 k-points, spin-polarised): 30 s (bands at 20 k-points) and 60 s (bands at 97 k-points) on 16 vCPUs (Intel Xeon).", "Together these used 2.4 vCPU-hours."]}}